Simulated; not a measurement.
{"formula": "Ti6O11(OH)2", "space_group": "C2/m", "property": "elastic stiffness", "method": {"name": "r²SCAN, from the stresses under strains of about 1% with the atoms relaxed, at 0 K", "program": "dft", "known_error": "In our tests of r²SCAN on semiconductors and insulators without moments, the bulk modulus was typically 6% from the measured one (167 crystals), and the shear modulus 4%, mostly too high (57)."}, "notes": ["The constants are the independent ones, in Voigt's notation, with x along a and y in the plane of a and b.", "The first three moduli are a polycrystal's, as Hill's means of Reuss's and Voigt's bounds, and they give the sound speeds and the Debye temperature. The hydrostatic bulk modulus is a single crystal's, in the limit of zero pressure. The minimum conductivity is Cahill's estimate of what vibrations alone would carry in the same solid fully disordered, at high temperature, and isn't the crystal's.", "An elastically stable crystal can still have unstable vibrations.", "The remaining notes are on the crystal's structure and ground state.", "In a wide-gap oxide of Ti, V, Nb, Ta, Mo or W, the gap in r²SCAN is typically 0 to 15% below the measured edge of absorption, by our tests."], "caution": "Some of these results are doubtful; see the notes after them.", "structure": {"cell": {"a": 14.744, "b": 3.732, "c": 9.311, "beta": 97.46}, "sites": [["Ti", "4i", 0.1147, 0, 0.0914], ["Ti", "4i", 0.1656, 0, 0.4473], ["Ti", "4i", 0.2284, 0, 0.7712], ["O", "2a", 0, 0, 0], ["O", "4i", 0.0636, 0, 0.3009], ["O", "4i", 0.1249, 0, 0.6178], ["O", "4i", 0.1703, 0, 0.9233], ["O", "4i", 0.237, 0, 0.2505], ["O", "4i", 0.2971, 0, 0.5654], ["O", "4i", 0.357, 0, 0.8747], ["H", "4i", 0.0009, 0, 0.6859]], "relaxed_in": "r²SCAN", "starting_structure": "a calculated one from the Materials Project"}, "values": {"bulk_modulus_GPa": 94.1, "shear_modulus_GPa": 39.8, "young_modulus_GPa": 105, "poisson_ratio": 0.31, "elastically_stable": true, "elastic_constants_GPa": {"C11": 105, "C12": 47.2, "C13": 65.7, "C22": 245, "C23": 85.6, "C33": 248, "C44": 61.0, "C55": 32.4, "C66": 14.5, "C15": 21.3, "C25": 10.8, "C35": 22.8, "C46": 2.0}, "density_g_per_cm3": 3.25, "hydrostatic_bulk_modulus_GPa": 77.7, "bulk_modulus_bounds_GPa": [77.7, 111], "shear_modulus_bounds_GPa": [31.4, 48.2], "universal_anisotropy_index": 3.1, "bulk_over_shear_modulus": 2.36, "young_moduli_along_x_y_z_GPa": [77.4, 209, 190], "linear_compressibilities_along_x_y_z_per_TPa": [9.17, 2.1, 1.6], "longitudinal_sound_speed_km_per_s": 6.73, "transverse_sound_speed_km_per_s": 3.5, "mean_sound_speed_km_per_s": 3.92, "debye_temperature_K": 508, "minimum_lattice_thermal_conductivity_W_per_m_K": 1.4}, "ground_state": {"method": "r²SCAN", "program": "dft", "energy_above_hull_meV_per_atom": 36, "magnetic_order": "none"}, "notes_on_the_results": {"notes": ["The crystal is so anisotropic that its polycrystal's moduli are only a rough guide."]}, "run_times": {"this_property": ["r²SCAN relaxation in a fixed cell for the elastic constants, 9 runs (21 atoms, 80 k-points): from 11 s (2 steps) to 28 s (7 steps) on 16 vCPUs (AMD EPYC), summing to 3.0 min."]}}